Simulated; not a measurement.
{"formula": "K2Si2O5", "space_group": "Cc", "property": "point defect", "of": {"defect": "interstitial O"}, "method": {"name": "r²SCAN supercell at one k-point, searched from several starting structures in PBEsol, corrected for its size, and set against HSE06's band edges", "program": "VASP 6.6.1, with our DFT code for the band edges and the permittivity, and pydefect 0.10.1 for the correction"}, "notes": ["Charges from +2 to −2 were calculated, in a supercell of 54 atoms whose images lie 10.0 Å apart. There, at one mean-value k-point, away from Γ, VASP relaxed 18 defect structures with PBEsol, and then, with r²SCAN, the best at each charge that the defect held. A relaxation stops, often at its first step in the second functional, once it is predicted to gain under 4 meV more in the first or 8 meV in the second, and that gain is counted. One that runs out of steps may have up to 50 meV left. The size correction (after Kumagai and Oba) uses a static permittivity of 5.5 to 7.3 by axis.", "Each charge's spin was chosen at a k-point that splits degenerate levels, and in PBEsol unless another came close there, so a higher one may be the true one. Only its likeliest places were calculated, so a lower one may have been missed. Only the nearest neighbours are listed, so longer bonds may be left out.", "The remaining notes are on the crystal's structure and ground state.", "The gap in r²SCAN is typically 20 to 30% too narrow, by our tests."], "caution": "Some of these results are doubtful; see the notes after them.", "structure": {"cell": {"a": 16.445, "b": 11.258, "c": 9.958, "beta": 116.19}, "sites": [["K", "4a", 0, 0.015, 0], ["K", "4a", 0.0221, 0.2366, 0.7626], ["K", "4a", 0.0611, 0.4768, 0.9441], ["K", "4a", 0.1587, 0.2236, 0.6012], ["K", "4a", 0.3106, 0.2318, -0.0035], ["K", "4a", 0.363, 0.2413, 0.4082], ["Si", "4a", 0.1046, 0.2713, 0.2158], ["Si", "4a", 0.2007, 0.0269, 0.3541], ["Si", "4a", 0.2205, 0.4839, 0.8026], ["Si", "4a", 0.3284, 0.0175, 0.7001], ["Si", "4a", 0.3416, 0.4823, 0.6433], ["Si", "4a", 0.446, 0.2525, 0.8028], ["O", "4a", 0.0404, 0.298, 0.3023], ["O", "4a", 0.047, 0.2432, 0.0455], ["O", "4a", 0.1199, 0.058, 0.7625], ["O", "4a", 0.1614, 0.3804, 0.8191], ["O", "4a", 0.1658, 0.3915, 0.2402], ["O", "4a", 0.1791, 0.1705, 0.3202], ["O", "4a", 0.2374, 0.015, 0.5372], ["O", "4a", 0.2557, 0.4411, 0.677], ["O", "4a", 0.2907, 0.0039, 0.828], ["O", "4a", 0.3086, 0.4815, 0.4605], ["O", "4a", 0.3647, 0.1558, 0.7126], ["O", "4a", 0.3818, 0.3959, 0.22], ["O", "4a", 0.4004, 0.0818, 0.2235], ["O", "4a", 0.4155, 0.3716, 0.6954], ["O", "4a", 0.4641, 0.2762, 0.9689]], "relaxed_in": "r²SCAN", "starting_structure": "a measured one from the Crystallography Open Database"}, "values": {"stable_charges": null, "transition_levels": null, "formation_energy_with_fermi_level_at_valence_band_top_eV": null, "formation_energy_with_fermi_level_in_mid_gap_eV": null}, "ground_state": {"method": "r²SCAN", "program": "our DFT code", "energy_above_hull_meV_per_atom": 0, "magnetic_order": "none"}, "notes_on_the_results": {"notes": ["The band edges are HSE06's, by our DFT code, 6.2 eV apart. Aligned by the mean electrostatic potential, HSE06's valence-band top lies 0.81 eV below r²SCAN's, and its conduction-band bottom 0.27 eV above r²SCAN's, whose gap is 5.09 eV with the supercell's settings. Unless it is said below, a deep level stays put while those edges move, so its depth changes by that edge's shift.", "The defect's levels aren't settled, since at a charge of +2 the whole cell rearranged. Started from the same rearrangement, the perfect supercell gains nothing that matters in PBEsol, so the rearrangement is the defect's own, and reaches too far for this cell.", "The study goes on without counting those runs of the defect, so none of the numbers below is settled. As the Fermi level rises through the gap, the defect's charge goes from +1 to 0, then −1, then −2. (+1/0) lies 0.96 eV above the valence-band top and 5.21 eV below the conduction-band bottom. (0/−1) lies 2.99 eV above the valence-band top and 3.18 eV below the conduction-band bottom. (−1/−2) lies 3.45 eV above the valence-band top and 2.72 eV below the conduction-band bottom.", "At a charge of −2, it has 2 Si at 1.70 to 1.84 Å, and one O atom has moved 1.2 Å away from it. At a charge of −1, with one unpaired electron and 92% of the atoms' spin on two O, it has 1 Si at 1.69 Å. At a charge of 0, it has 1 O at 1.54 Å and 1 Si at 1.75 Å. At a charge of +1, with one unpaired electron and 68% of the atoms' spin on one O, it has 1 O at 1.38 Å.", "Formation energy, not settled: 2.18 eV with the Fermi level in mid-gap (1.32 eV at the valence-band top and −3.62 eV at the conduction-band bottom), under the conditions of growth that favour the defect most, with a chemical potential, counted from the element at 0 K, of −1.10 eV for O, in equilibrium with O₂ gas at 1000 K and 1 bar. Under the conditions that favour it least, it costs 3.59 eV more. Where the energy is below zero, the defect would form until it had moved the Fermi level.", "At a charge of 0 the defect can capture an electron from the conduction-band bottom, which frees 3.18 eV. Its luminescence isn't settled, since its levels aren't, so these numbers are only for information. The atoms then move, by 3.9 amu^½ Å in mass-weighted distance, and give 3.78 eV to phonons, which is more than that, so it gives off no light. Of that relaxation, 0.43 eV is the correction for the cell's size, mostly for the ions' polarisation beyond it. The motion and its forces are only those within the cell. By the forces that set off that motion, the phonons' mean energy is 68 meV, and so the Huang–Rhys factor is 56. The two states' parabolas cross 0.02 eV up, which is the classical barrier to capture without light. Any error in HSE06's gap passes into these energies.", "At a charge of +2 and −2 at least one starting structure didn't settle, or rearranged the whole cell, and is left out.", "These further numbers aren't settled. Another state at a charge of +2 isn't counted, since the whole cell rearranged. If it is counted, then by r²SCAN's own states, at +2, +1, 0, −1 and −2, (+2/+1) lies 0.62 eV above the valence-band top.", "Another form of this crystal is 4 meV per atom lower, so this one may be unstable to a distortion that this supercell can't hold."], "on_the_method": {"known_error": "This sort of defect wasn't checked systematically, but donors' levels deeper than 0.1 eV were 0.4 eV from measured ones on average, and anion vacancies' 0.6 eV; formation energies were 0.5 eV off for Schottky and Frenkel pairs, nearly all in halides, and a like calculation of neutral oxygen vacancies was 0.8 eV off."}}, "run_times": {"this_property": ["Our DFT code, r²SCAN single point (54 atoms, 12 k-points): 25 s on 16 vCPUs (Intel Xeon).", "Our DFT code, HSE06 single point (54 atoms, 9 k-points): 2.9 min on 32 vCPUs (Intel Xeon).", "Our DFT code, r²SCAN single point with band energies (54 atoms, 3×3×3 k-mesh, bands at 4 k-points): 20 s on 16 vCPUs (Intel Xeon).", "Our DFT code, r²SCAN DFPT Γ-point phonons, permittivity and Born charges with their ground state (54 atoms, 12 k-points, further k-points of its own for the field's response): 6.5 min on 16 vCPUs (Intel Xeon).", "pydefect, finite-size charge corrections, 20 runs: 2 to 3 s each on 4 vCPUs, summing to 46 s.", "Its runs, timed or not, include those on the perfect crystal, and any on an element, but not those behind its hull of competing phases."]}}